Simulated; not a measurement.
{"formula": "DyCuSb2", "space_group": "P4/nmm", "property": "plasma frequency and Fermi velocity", "method": {"name": "r²SCAN", "program": "Our DFT code and BoltzTraP2 26.3.1", "known_error": "In our tests on 28 metals, its plasma frequencies missed the measured ones by 13% in the median and were mostly too high, most of all in the magnets Fe and FeSn, at 1.7 and 2.6 times the measured."}, "notes": ["BoltzTraP2 interpolated the bands from 1792 irreducible k-points. The sums over the Fermi surface are at 300 K, without spin–orbit coupling. The plasma frequency is Drude's, unscreened. All electrons are taken to have one mean free path λ, which isn't calculated. Correlations that make electrons heavier are left out.", "The remaining notes are on the crystal's structure and ground state.", "Dy is calculated as trivalent, with its 4f electrons held in the core, so their moment and levels are left out. Its PAW file is pslibrary's, regenerated with an added f projector that was set by agreement with VASP.", "The ground state's values with spin–orbit coupling are our DFT code's without it, plus the changes that VASP finds in r²SCAN, since our DFT code can't add it with our PAW files that hold 4f electrons in the core."], "structure": {"origin_choice": 2, "cell": {"a": 4.251, "c": 10.029}, "sites": [["Dy", "2c", 0.25, 0.25, 0.2518], ["Cu", "2a", 0.75, 0.25, 0], ["Sb", "2b", 0.75, 0.25, 0.5], ["Sb", "2c", 0.25, 0.25, 0.8415]], "relaxed_in": "r²SCAN", "starting_structure": "a calculated one from the Materials Project"}, "values": {"plasma_frequency_eV": 5.1, "rms_fermi_velocity_1e5_m_per_s": 8.78, "resistivity_times_mean_free_path_1e-16_ohm_m2": 19.4, "lowest_plasma_frequency_eV": 2.29, "highest_plasma_frequency_eV": 6.04, "resistivity_times_mean_free_path_along_best_axis_1e-16_ohm_m2": 14.5, "resistivity_times_mean_free_path_along_worst_axis_1e-16_ohm_m2": 59.4}, "ground_state": {"method": "r²SCAN", "program": "our DFT code", "energy_above_hull_meV_per_atom": 0, "magnetic_order_without_4f_moments": "none"}, "notes_on_the_results": {"notes": ["The plasma frequency is 6.04 eV in the ab plane and 2.29 along c, with a root mean square of 5.10. On their own k-mesh, these sums have 0.29 states per eV and atom at the Fermi level.", "The resistivity times λ is 14.5 × 10⁻¹⁶ Ω m² in the ab plane and 59.4 along c, with a harmonic mean of 19.4."]}, "run_times": {"this_property": ["Our DFT code, r²SCAN single point with band energies, 2 runs (8 atoms, 256 k-points): 16 s (bands at 50 k-points) and 23 s (bands at 126 k-points) on 4 vCPUs (AMD EPYC).", "Our DFT code, r²SCAN single point with band energies, 8 runs (8 atoms, 256 k-points): from 11 s (bands at 288 k-points) to 38 s (bands at 320 k-points) on 16 vCPUs, summing to 2.6 min.", "BoltzTraP2, band interpolation and Boltzmann transport, 5 runs (8 atoms, 5 bands): from 9 s (126 irreducible k-points) to 28 s (1,792 irreducible k-points) on 4 vCPUs (AMD EPYC), summing to 72 s.", "Together these used 50 vCPU-minutes."]}}